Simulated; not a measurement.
{"formula": "PuNiIr", "space_group": "Imma", "property": "relaxed structure and formation energy", "method": {"name": "r²SCAN", "program": "dft", "known_error": "On compounds of Pa to Cm in our tests, with or without rVV10, it missed over 50 measured formation enthalpies by 0.07 to 0.08 eV per atom and 147 volumes by 2.2% on average."}, "notes": ["A learned potential took the relaxation's first steps, and DFT finished it. No distortion of lower symmetry was looked for, except any that an order of spins or orbitals brings, so the crystal may be unstable against one.", "The values with spin–orbit coupling rest on a further run, with no atom moved and the spins started along c. All the others leave it out. With Pa to Cm we haven't tested the coupling's effect on the formation energy against measurement, and it can differ much between functionals and between programs.", "The hull is built from a list of measured and predicted phases of these elements, in the same method. Most of those were relaxed by a learned potential and then loosely by DFT, which in a few left the potential's cell as it was.", "In our tests the cohesive energies of 22 transition metals missed by 0.4 eV per atom on average, and a compound carries its elements' errors in proportion.", "In our tests the cohesive energies of Th to Cm missed by up to 1 eV per atom.", "The density takes Pu's mass number as 244.", "The states at the Fermi level are averaged over about 0.1 eV.", "Our list of phases has no other structure of this formula, so none was compared.", "A partly filled 5f shell has several states in r²SCAN, and a calculation can end in one that is up to 0.1 eV per atom above the lowest, with another gap and another ranking of the magnetic orders. In our tests, r²SCAN's volumes for metals with moments on plutonium ran from 6% too small to 10% too large.", "The moments on plutonium are the spins alone, without the orbital moment, which opposes the spin and is usually as large or larger. The real moments on plutonium, and their order, may be quite different, and in many such metals they vanish. With five 5f electrons plutonium's real moment is about 1 μB at most, and with six it is zero, so a larger spin here doesn't mean a larger real moment.", "Plutonium has no stable isotope, so this crystal is radioactive.", "DFT can miss strong correlation in the 5f bands of plutonium, so the real states at the Fermi level may be quite different.", "r²SCAN can give a metal moments that are too large, or that the real one lacks, and can choose the wrong order."], "caution": "Some of these results are doubtful; see the notes after them.", "structure": {"cell": {"a": 5.099, "b": 5.365, "c": 7.268}, "sites": [["Pu", "4e", 0, 0.25, 0.623], ["Ni", "4c", 0.25, 0.25, 0.25], ["Ir", "4a", 0, 0, 0]], "relaxed_in": "r²SCAN", "before_relaxation": {"source": "a calculated one from the Alexandria database", "space_group": "Imma", "cell": {"a": 5.03, "b": 5.393, "c": 7.363}, "sites": [["Pu", "4e", 0, 0.25, 0.6258], ["Ni", "4c", 0.25, 0.25, 0.25], ["Ir", "4a", 0, 0, 0]]}}, "values": {"formation_energy_eV_per_atom": -0.553, "energy_above_hull_meV_per_atom": 0, "cohesive_energy_eV_per_atom": 5.56, "band_gap_eV": 0.0, "states_at_fermi_level_per_eV_per_atom": 1.17, "unenhanced_sommerfeld_coefficient_mJ_per_K2_per_mol_of_atoms": 2.77, "density_g_per_cm3": 16.54, "volume_Å3_per_atom": 16.57, "magnetic_order": "ferrimagnetic", "kind_of_order_is_decided_in_this_method": true, "net_moment_μB_per_formula_unit": 4.9, "formation_energy_with_spin_orbit_eV_per_atom": -0.573, "band_gap_with_spin_orbit_eV": 0.0, "states_at_fermi_level_with_spin_orbit_per_eV_per_atom": 1.37, "dimensions_of_bonding": 3, "is_polar": false, "nearest_neighbours_Å": {"Ni–Ni": 2.55, "Ni–Ir": 2.59, "Pu–Ni": 3.0}, "neighbours": {"Pu": "6 Ni (2 at 3.00 and 4 at 3.11 Å), 6 Ir (4 at 3.02 and 2 at 3.05 Å) and 4 Pu (2 at 3.15 and 2 at 3.22 Å)", "Ni": "2 Ni at 2.55 Å, 4 Ir at 2.59 Å and 6 Pu (2 at 3.00 and 4 at 3.11 Å) [icosahedron]", "Ir": "4 Ni at 2.59 Å, 2 Ir at 2.68 Å and 6 Pu (4 at 3.02 and 2 at 3.05 Å) [icosahedron]"}, "lowest_mixture_of_other_formulas": [{"formula": "Pu2NiIr3", "space_group": "R-3m", "share_of_atoms": 0.5, "formation_energy_eV_per_atom": -0.645, "structure_is_from": "Alexandria"}, {"formula": "Pu2Ni3Ir", "space_group": "R-3m", "share_of_atoms": 0.5, "formation_energy_eV_per_atom": -0.428, "structure_is_from": "Alexandria"}], "energy_above_that_mixture_meV_per_atom": -16}, "notes_on_the_results": {"notes": ["The formation energy is relative to distorted δ-Pu (not its usual form, antiferromagnetic in r²SCAN, unlike the real metal), ferromagnetic fcc Ni and fcc Ir.", "The relaxed crystal is itself among the listed phases, one from Alexandria.", "Spin–orbit coupling's change in the states at the Fermi level is so large that it may come from a sharp peak in the density of states, and is then unreliable."]}, "run_times": {"relaxation_and_ground_state": ["The learned potential PET-OMat, first guess at the structure, which DFT may not use (6 atoms): 7 s on 4 vCPUs (Intel Xeon).", "r²SCAN single point, 6 runs (spin-polarised): from 14 s (6 atoms, 5×5×5 k-mesh) to 3.3 min (12 atoms, 192 k-points, light settings) on 4 vCPUs (AMD EPYC), summing to 5.7 min.", "r²SCAN single point, 9 runs (spin-polarised): from 16 s (12 atoms, 192 k-points, light settings) to 5.6 min (24 atoms, 96 k-points, light settings) on 16 vCPUs, summing to 15 min.", "r²SCAN relaxation, 3 runs (spin-polarised): from 64 s (12 atoms, 192 k-points, 6 steps) to 2.5 min (12 atoms, 200 k-points, 7 steps) on 16 vCPUs, summing to 4.8 min.", "r²SCAN single point with band energies (6 atoms, 10×10×10 k-mesh, bands at 348 k-points, spin-polarised): 58 s on 16 vCPUs (Intel Xeon).", "r²SCAN single point with density of states (6 atoms, 192 k-points, 1,536-point k-mesh for the density of states, spin-polarised): 20 s on 16 vCPUs (Intel Xeon).", "r²SCAN+SOC single point with density of states (6 atoms, 192 k-points, 1,536-point k-mesh for the density of states): 75 s on 16 vCPUs (AMD EPYC).", "Together these used 6.4 vCPU-hours."]}}